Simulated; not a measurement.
{"material": "amorphous As₂₉Ge₂₈Te₂₃Se₂₀", "nominal_atomic_percent": {"As": 29.0, "Ge": 28.0, "Se": 20.0, "Te": 23.0}, "how_its_cells_were_made": "A learned potential (a NEP) cooled 6 melts of about 100 atoms (starting temperature 1200 K) at 0.7 K/ps, under 0.3 GPa, and another, PET-MAD, annealed them. VASP, in r²SCAN+rVV10 without spin, then relaxed each glass's atoms and volume at 0 K. The melts were cooled under a load, which was chosen to bring six trial glasses near their measured densities. So fast a quench leaves more disorder than a real glass has, and the composition may really crystallise or unmix.", "cell": "Number 5 of 6. One cell's values scatter about the glass's.", "atoms_in_the_cell": {"As": 28, "Ge": 27, "Se": 19, "Te": 22}, "structure": {"method": "A learned potential's quench, last relaxed in r²SCAN+rVV10 by our DFT code.", "cubic_cell_side_angstrom": 14.102, "positions_angstrom": {"As": [[2.01, 12.91, 12.48], [3.69, 5.57, 1.08], [10.85, 12.8, 9.39], [7.14, 2.55, 4.93], [8.0, 10.49, 6.92], [2.65, 4.1, 9.91], [5.99, 13.0, 5.1], [10.56, 6.59, 9.62], [13.7, 13.42, 12.1], [5.59, 10.1, 4.24], [8.54, 6.24, 11.01], [7.96, 9.4, 4.61], [1.96, 6.75, 2.48], [13.85, 1.68, 11.3], [10.35, 10.21, 7.72], [9.13, 3.88, 5.57], [0.0, 2.75, 13.54], [1.94, 2.75, 7.93], [10.6, 8.28, 6.21], [11.77, 11.71, 6.33], [5.41, 3.95, 5.94], [4.29, 2.14, 7.36], [13.03, 13.08, 8.11], [10.71, 13.89, 11.6], [4.38, 4.04, 3.68], [9.22, 6.63, 7.57], [8.4, 5.48, 3.75], [7.15, 7.08, 5.2]], "Ge": [[13.48, 10.9, 2.65], [11.42, 4.25, 9.6], [13.61, 10.1, 6.49], [7.62, 8.41, 8.27], [0.66, 8.59, 10.99], [11.18, 8.47, 1.88], [5.07, 0.91, 11.42], [4.26, 0.01, 3.75], [9.44, 6.34, 13.35], [4.08, 7.96, 9.74], [12.41, 4.26, 12.58], [10.89, 14.06, 2.82], [2.13, 2.05, 11.14], [11.12, 4.14, 1.63], [5.7, 9.99, 13.85], [13.68, 8.78, 1.1], [2.13, 3.38, 4.42], [8.44, 0.33, 10.93], [7.1, 0.65, 6.48], [5.66, 13.96, 8.45], [5.31, 7.73, 3.68], [7.47, 13.1, 13.83], [5.61, 11.18, 2.01], [2.13, 10.49, 11.82], [13.04, 0.56, 0.09], [3.11, 7.1, 13.32], [10.18, 0.77, 8.17]], "Se": [[4.65, 12.26, 6.94], [3.22, 6.89, 4.53], [5.42, 12.33, 12.98], [9.35, 13.95, 6.14], [7.48, 1.27, 12.96], [5.64, 6.94, 1.44], [13.55, 4.87, 10.52], [12.91, 7.79, 6.71], [4.73, 6.62, 11.66], [10.46, 3.3, 11.58], [5.47, 7.38, 7.88], [11.83, 6.37, 13.56], [7.41, 12.84, 2.11], [0.87, 6.85, 12.69], [3.5, 12.44, 2.23], [3.48, 1.96, 13.06], [1.45, 4.54, 6.4], [10.76, 1.0, 0.56], [8.43, 2.05, 9.25]], "Te": [[5.17, 3.37, 9.66], [10.93, 6.28, 3.5], [12.24, 9.25, 11.08], [0.47, 4.57, 2.73], [1.15, 10.58, 4.55], [2.99, 9.59, 0.13], [2.2, 0.85, 5.19], [12.0, 2.59, 7.67], [1.67, 7.55, 8.8], [2.76, 13.77, 10.06], [7.44, 12.34, 9.74], [4.31, 10.44, 10.36], [8.93, 8.62, 0.51], [13.76, 13.65, 2.45], [10.87, 2.65, 3.92], [4.94, 1.96, 2.22], [8.61, 4.31, 0.6], [12.94, 10.56, 13.41], [9.64, 11.86, 12.94], [0.72, 11.19, 8.54], [8.09, 8.84, 10.8], [10.94, 10.61, 3.43]]}}, "density": {"method": "The volume that VASP's r²SCAN+rVV10 gave after the learned potential's quench.", "known_error": "It was about 4% under the measured density in 32 chalcogenide glasses and films.", "g_per_cm3": 4.95}, "thermal_conductivity": {"method": "Calculated by the harmonic theory of Allen and Feldman, in r²SCAN+rVV10 without spin, by our plane-wave PAW DFT code. That relaxed the cell's atoms again at its volume, to 0.003 eV/Å, and found its force constants by perturbation theory, at 300 eV and Γ. They were interpolated to 4×4×4 wavevectors, with the long-ranged forces of the Born charges. A mode's diffusivity sums its couplings to the others by the heat flux, and we gave that sum's delta function a Gaussian's standard deviation of 0.41 meV, which is four spacings of the lower half of the modes. The modes have Bose–Einstein statistics, and the structure is frozen at every temperature. Anharmonicity, the long free paths of sound waves, any electrons' heat and a film's interfaces are left out.", "known_error": "It usually reads low, and it failed its check on changes. For about 35 chalcogenide glasses and films at room temperature, it gave a median of about 0.75 of the measured value, and 0.6 to 1.15 for eight in ten. Most bulk selenides read about 0.7, as did Ge₂Sb₂Te₅, the best-measured film, while one laboratory's films and two Te-rich glasses mostly read high. It followed the changes among bulk Ge–Ga–Se glasses, but among like tellurides it did worse than assuming none. Other temperatures are unchecked, and many such glasses soften or crystallise below 600 K.", "at_300_k_w_per_m_k": 0.146, "along_x_y_and_z_at_300_k_w_per_m_k": [0.126, 0.147, 0.166], "by_temperature_w_per_m_k": {"100 K": 0.133, "150 K": 0.141, "200 K": 0.144, "250 K": 0.145, "300 K": 0.146, "400 K": 0.147, "500 K": 0.148, "600 K": 0.148}}, "dielectric_response": {"method": "Perturbation theory in r²SCAN+rVV10 by our DFT code, on one shifted k-point, with the ions' part from the harmonic modes at Γ. One soft mode can dominate that part in a cell.", "known_error": "These weren't checked against measurements, and defect levels in a quenched cell's gap can inflate them. In 99 chalcogenide cells the electronic constant was a median 6% above that of a method in VASP, and the static one 9%. In this cell, the program warned that the k-points may be too few for this response.", "electronic_dielectric_constant": 12.7, "static_dielectric_constant": 16.9, "mean_born_charges_e": {"As": 0.23, "Ge": 2.05, "Se": -1.73, "Te": -1.31}}, "run_times": ["r²SCAN+rVV10 relaxation, perturbation theory with a field and Allen–Feldman sums in our DFT code (96 atoms): 847 s on 16 vCPUs (AMD EPYC)."]}